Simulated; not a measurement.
{"material": "amorphous Si₁O₀.₄₄N₁.₀₄ on 4H-SiC", "family": "amorphous insulators on GaN and silicon carbide", "design": {"channel": "4H-SiC", "host": "Si", "guest": "Si", "share": 0.4, "nitrogen": 0.7}, "what": "one cell of amorphous Si₁O₀.₄₄N₁.₀₄", "formula": "N54O23Si52", "method": "Quenched from the melt with the learned potential PET-MAD, which also gave the vibrations, and relaxed with its cell in r²SCAN (our DFT code). The gap with vibrations is from one snapshot, so its difference from the gap at rest is noisy. A gap is at Γ. It passes over one filled level for every 20 anions, and up to as many empty ones that are spread over fewer than ten atoms. The optical permittivity is from r²SCAN in VASP.", "check_against_measurements": {"summary": "Barriers for holes were compared with 18 photoemission values from three groups, mostly of simple oxides on GaN. A change of insulator within one group's values was 0.63 eV off, against 1.03 eV for predicting no change, but among the metal oxides alone it was hardly better than predicting no change. Barriers for electrons failed the same check (1.6 eV off, no better than no change), and oxynitrides, the interface's own dipole and the other properties are unchecked.", "properties": {"barrier for holes": {"bar": "missed, with an error in a change of 0.63 eV, where 0.5 was allowed and predicting no change gives 1.03", "least_change_taken_as_resolved": "0.65 eV"}}, "failed": {"barrier for electrons": "an error in a change of 1.63 eV, against a bar of 0.50 and 1.60 for predicting no change"}}, "known_limit": "Against 12 measured cases on GaN and SiC, ten of this method's conduction edges were within about 0.8 eV, as often high as low. MgO's was about 3 eV too low, and that of an oxide of Al and Ti 1.5 eV too high. So a change in the barrier for electrons between insulators was no better than predicting none.", "caveats": ["By our own rule, a cell is partly crystallised if its cations' strongest Bragg peak is over half a perfect crystal's. Glassy ones have 0.15 to 0.4 of it, and some lie between.", "The hybrid's gaps of these glasses can miss those of real films by about 2 eV either way. Silica's is 9.9 eV against a measured 8.9 (Afanas'ev and Stesmans, 2000), and MgO's barriers on GaN are 2.3 eV for holes and 0.1 for electrons, against a measured 1.2 and 2.8 (Supardan and colleagues, 2019)."], "quench_ps": 14.4, "partly_crystallised": false, "density_g_cm3": 2.481, "optical_permittivity_zz": 3.132, "gap_ev": {"r2scan": 2.907, "hse06": 3.795, "dielectric_dependent_pbe0": 5.146, "dielectric_dependent_pbe0_with_vibrations": 5.01}, "cations": {"Si": {"anions_around": 3.923, "median_bond_angstrom": 1.72}}, "largest_force_left_ev_angstrom": 0.054, "structure_from_learned_potential": {"lattice_angstrom": [[12.041, 0.0, 0.0], [0.0, 12.041, 0.0], [0.0, 0.0, 12.041]], "sites_fractional": [["N", 0.3187, 0.6594, 0.9968], ["N", 0.2409, 0.7639, 0.756], ["N", 0.2515, 0.2718, 0.0466], ["Si", 0.0857, 0.963, 0.0532], ["N", 0.5494, 0.5302, 0.452], ["Si", 0.7353, 0.4775, 0.1314], ["N", 0.6579, 0.1, 0.1927], ["N", 0.8772, 0.3297, 0.953], ["Si", 0.3707, 0.6855, 0.2894], ["N", 0.308, 0.5801, 0.2366], ["N", 0.4166, 0.6841, 0.812], ["N", 0.1005, 0.0864, 0.544], ["N", 0.1083, 0.8428, 0.5687], ["N", 0.3526, 0.2382, 0.8543], ["Si", 0.0371, 0.0828, 0.8925], ["N", 0.9539, 0.5249, 0.8304], ["O", 0.694, 0.1659, 0.8884], ["Si", 0.2755, 0.1259, 0.8202], ["N", 0.5666, 0.5625, 0.8955], ["O", 0.1385, 0.1381, 0.825], ["Si", 0.1249, 0.2255, 0.072], ["Si", 0.6895, 0.8768, 0.032], ["O", 0.5654, 0.1965, 0.7083], ["Si", 0.3229, 0.7565, 0.8897], ["Si", 0.1467, 0.8443, 0.1997], ["Si", 0.7669, 0.7024, 0.2343], ["Si", 0.2763, 0.9566, 0.4013], ["Si", 0.6499, 0.4942, 0.5497], ["Si", 0.796, 0.0635, 0.1478], ["O", 0.5211, 0.0139, 0.5672], ["N", 0.0367, 0.7009, 0.3726], ["Si", 0.72, 0.8126, 0.7936], ["Si", 0.1183, 0.786, 0.6939], ["Si", 0.8214, 0.1968, 0.9313], ["O", 0.7363, 0.0666, 0.7061], ["Si", 0.2234, 0.1306, 0.5719], ["O", 0.2354, 0.2668, 0.5583], ["Si", 0.4562, 0.9005, 0.249], ["Si", 0.5329, 0.2948, 0.626], ["Si", 0.6687, 0.853, 0.3831], ["N", 0.3129, 0.0696, 0.472], ["N", 0.7765, 0.6814, 0.7948], ["O", 0.7917, 0.9629, 0.0518], ["Si", 0.6404, 0.4797, 0.3454], ["N", 0.5918, 0.9011, 0.2722], ["Si", 0.41, 0.3581, 0.813], ["Si", 0.5261, 0.9157, 0.908], ["N", 0.0359, 0.3125, 0.1312], ["Si", 0.5335, 0.9215, 0.6658], ["Si", 0.6353, 0.0384, 0.3171], ["Si", 0.367, 0.1976, 0.9928], ["O", 0.904, 0.6792, 0.1823], ["O", 0.027, 0.8965, 0.1555], ["N", 0.7342, 0.7557, 0.1018], ["O", 0.7384, 0.475, 0.4438], ["Si", 0.4176, 0.5564, 0.4861], ["Si", 0.3675, 0.7124, 0.6858], ["N", 0.636, 0.8231, 0.9066], ["Si", 0.6166, 0.4316, 0.9218], ["Si", 0.0283, 0.6497, 0.2488], ["N", 0.5863, 0.374, 0.275], ["O", 0.6488, 0.8493, 0.6827], ["N", 0.3933, 0.4029, 0.1578], ["N", 0.3914, 0.87, 0.9405], ["O", 0.826, 0.3844, 0.1767], ["Si", 0.8441, 0.6797, 0.0493], ["N", 0.0436, 0.939, 0.9172], ["N", 0.3159, 0.0705, 0.9546], ["N", 0.8324, 0.8983, 0.8213], ["O", 0.1996, 0.3815, 0.2738], ["Si", 0.1082, 0.4259, 0.1834], ["Si", 0.3507, 0.3335, 0.5397], ["Si", 0.4541, 0.803, 0.4783], ["N", 0.8185, 0.5438, 0.027], ["N", 0.3925, 0.6859, 0.4227], ["N", 0.8737, 0.0309, 0.2536], ["O", 0.5249, 0.0972, 0.3677], ["Si", 0.0608, 0.8195, 0.4299], ["O", 0.0272, 0.5157, 0.2368], ["N", 0.6274, 0.4077, 0.0612], ["Si", 0.9125, 0.6441, 0.7887], ["N", 0.4844, 0.21, 0.0759], ["Si", 0.6312, 0.1094, 0.7805], ["N", 0.1377, 0.7053, 0.165], ["N", 0.4307, 0.8233, 0.6181], ["Si", 0.8522, 0.0223, 0.7546], ["O", 0.4069, 0.7785, 0.2029], ["N", 0.7029, 0.5719, 0.2403], ["O", 0.6397, 0.3632, 0.5929], ["Si", 0.3364, 0.9598, 0.0401], ["N", 0.2145, 0.9144, 0.0942], ["Si", 0.4571, 0.1022, 0.4837], ["N", 0.1862, 0.4881, 0.0787], ["N", 0.4168, 0.0006, 0.157], ["Si", 0.0225, 0.9793, 0.5563], ["N", 0.7302, 0.4514, 0.8383], ["N", 0.7863, 0.7934, 0.3379], ["Si", 0.9512, 0.8424, 0.8731], ["O", 0.5871, 0.7901, 0.4678], ["O", 0.2897, 0.0916, 0.6904], ["N", 0.3601, 0.4522, 0.9159], ["N", 0.0738, 0.1045, 0.0329], ["N", 0.0032, 0.7549, 0.7674], ["N", 0.6371, 0.5806, 0.6536], ["O", 0.5375, 0.3437, 0.8573], ["O", 0.9403, 0.9892, 0.6614], ["N", 0.4562, 0.2375, 0.5198], ["Si", 0.6716, 0.573, 0.7837], ["Si", 0.237, 0.6181, 0.1077], ["N", 0.3431, 0.441, 0.4344], ["Si", 0.5293, 0.3476, 0.1524], ["Si", 0.8539, 0.4619, 0.905], ["N", 0.9089, 0.1181, 0.8463], ["Si", 0.8925, 0.3025, 0.0944], ["N", 0.5337, 0.9982, 0.7908], ["N", 0.1726, 0.8856, 0.3392], ["N", 0.4152, 0.3736, 0.6694], ["Si", 0.4271, 0.5818, 0.9088], ["O", 0.9276, 0.7473, 0.968], ["N", 0.8403, 0.1734, 0.0713], ["Si", 0.3009, 0.4097, 0.0439], ["N", 0.9587, 0.9182, 0.4445], ["Si", 0.5403, 0.0813, 0.1116], ["Si", 0.8516, 0.9437, 0.3542], ["O", 0.3668, 0.6016, 0.6073], ["N", 0.5803, 0.9774, 0.0227], ["Si", 0.3225, 0.4403, 0.2852], ["N", 0.7235, 0.9827, 0.4161], ["N", 0.4008, 0.8973, 0.3829]]}, "structure_after_r2scan": {"lattice_angstrom": [[11.98, -0.166, -0.047], [-0.166, 12.263, 0.049], [-0.047, 0.049, 11.78]], "sites_fractional": [["N", 0.3217, 0.6567, 0.0004], ["N", 0.2435, 0.757, 0.7623], ["N", 0.252, 0.27, 0.0503], ["Si", 0.0863, 0.9611, 0.052], ["N", 0.5436, 0.537, 0.4501], ["Si", 0.7367, 0.4745, 0.1352], ["N", 0.6665, 0.0944, 0.1914], ["N", 0.8735, 0.3323, 0.9506], ["Si", 0.3491, 0.6929, 0.2963], ["N", 0.3054, 0.5801, 0.2389], ["N", 0.4245, 0.6874, 0.8191], ["N", 0.1514, 0.0256, 0.516], ["N", 0.1021, 0.8231, 0.5701], ["N", 0.3505, 0.2402, 0.8561], ["Si", 0.0414, 0.0819, 0.8898], ["N", 0.9513, 0.529, 0.8284], ["O", 0.6997, 0.1652, 0.8831], ["Si", 0.2806, 0.1256, 0.8181], ["N", 0.5659, 0.5621, 0.9032], ["O", 0.143, 0.1315, 0.8154], ["Si", 0.1246, 0.2225, 0.0768], ["Si", 0.6901, 0.8774, 0.0321], ["O", 0.5742, 0.2007, 0.7026], ["Si", 0.3281, 0.7557, 0.8946], ["Si", 0.1452, 0.8376, 0.1966], ["Si", 0.763, 0.7007, 0.2363], ["Si", 0.2534, 0.9683, 0.418], ["Si", 0.643, 0.5085, 0.555], ["Si", 0.8022, 0.0605, 0.1468], ["O", 0.5203, 0.0205, 0.5618], ["N", 0.0295, 0.6855, 0.3753], ["Si", 0.7208, 0.8173, 0.7845], ["Si", 0.1209, 0.7729, 0.6986], ["Si", 0.8268, 0.1974, 0.9273], ["O", 0.7443, 0.0712, 0.6951], ["Si", 0.2459, 0.1242, 0.5604], ["O", 0.2331, 0.2576, 0.5571], ["Si", 0.4413, 0.9068, 0.2605], ["Si", 0.5339, 0.3018, 0.6282], ["Si", 0.6605, 0.8513, 0.3867], ["N", 0.327, 0.0894, 0.4472], ["N", 0.7742, 0.687, 0.7941], ["O", 0.7961, 0.9618, 0.0485], ["Si", 0.6389, 0.4846, 0.3492], ["N", 0.5794, 0.9054, 0.2806], ["Si", 0.4072, 0.3601, 0.8154], ["Si", 0.5291, 0.9196, 0.9053], ["N", 0.0351, 0.3087, 0.1323], ["Si", 0.5326, 0.9274, 0.6602], ["Si", 0.6405, 0.0354, 0.319], ["Si", 0.3671, 0.1973, 0.9974], ["O", 0.9, 0.6795, 0.1833], ["O", 0.0251, 0.8887, 0.1506], ["N", 0.7305, 0.7552, 0.1012], ["O", 0.7357, 0.4913, 0.4523], ["Si", 0.4127, 0.5598, 0.4903], ["Si", 0.372, 0.7118, 0.6914], ["N", 0.6391, 0.8307, 0.901], ["Si", 0.6153, 0.433, 0.9232], ["Si", 0.0239, 0.6424, 0.246], ["N", 0.593, 0.3739, 0.2815], ["O", 0.6482, 0.857, 0.6739], ["N", 0.3937, 0.4029, 0.1642], ["N", 0.3932, 0.8726, 0.9404], ["O", 0.8265, 0.3812, 0.1777], ["Si", 0.8387, 0.6801, 0.0477], ["N", 0.0445, 0.9409, 0.9124], ["N", 0.3201, 0.0708, 0.9532], ["N", 0.8392, 0.901, 0.8024], ["O", 0.1954, 0.3828, 0.2774], ["Si", 0.1052, 0.4235, 0.1832], ["Si", 0.3487, 0.3326, 0.5394], ["Si", 0.4405, 0.8063, 0.4816], ["N", 0.8188, 0.5441, 0.0282], ["N", 0.378, 0.6871, 0.4309], ["N", 0.8795, 0.0233, 0.2545], ["O", 0.5421, 0.1098, 0.365], ["Si", 0.0596, 0.805, 0.4241], ["O", 0.0215, 0.5115, 0.2292], ["N", 0.6277, 0.405, 0.0638], ["Si", 0.9088, 0.6458, 0.7889], ["N", 0.4856, 0.2093, 0.083], ["Si", 0.638, 0.1106, 0.7714], ["N", 0.1342, 0.6996, 0.1613], ["N", 0.4266, 0.8275, 0.6245], ["Si", 0.8612, 0.0279, 0.7433], ["O", 0.3888, 0.7868, 0.2101], ["N", 0.7042, 0.5695, 0.2412], ["O", 0.6368, 0.3803, 0.6018], ["Si", 0.3379, 0.9603, 0.04], ["N", 0.2142, 0.9114, 0.091], ["Si", 0.4653, 0.1141, 0.475], ["N", 0.1855, 0.4842, 0.0771], ["N", 0.4159, 0.0032, 0.1589], ["Si", 0.0332, 0.9553, 0.5541], ["N", 0.7263, 0.4585, 0.8355], ["N", 0.7766, 0.7916, 0.3403], ["Si", 0.9505, 0.8443, 0.8692], ["O", 0.5737, 0.7884, 0.4685], ["O", 0.3004, 0.0902, 0.6865], ["N", 0.3596, 0.4524, 0.9179], ["N", 0.0788, 0.1011, 0.0335], ["N", 0.003, 0.7527, 0.7714], ["N", 0.6223, 0.5931, 0.6584], ["O", 0.5359, 0.3457, 0.8569], ["O", 0.9643, 0.0133, 0.6533], ["N", 0.4592, 0.246, 0.5174], ["Si", 0.6666, 0.5798, 0.7883], ["Si", 0.2345, 0.6136, 0.1084], ["N", 0.3388, 0.4424, 0.439], ["Si", 0.5301, 0.3465, 0.1591], ["Si", 0.851, 0.4637, 0.9035], ["N", 0.9141, 0.1203, 0.8426], ["Si", 0.8914, 0.3019, 0.0943], ["N", 0.5381, 0.0024, 0.7863], ["N", 0.168, 0.8735, 0.3379], ["N", 0.4121, 0.3728, 0.67], ["Si", 0.4269, 0.5824, 0.9145], ["O", 0.9211, 0.7546, 0.9693], ["N", 0.8468, 0.1717, 0.0697], ["Si", 0.3003, 0.4076, 0.0467], ["N", 0.9586, 0.9031, 0.4445], ["Si", 0.5431, 0.0803, 0.1137], ["Si", 0.8504, 0.9357, 0.3554], ["O", 0.3665, 0.6003, 0.6166], ["N", 0.5825, 0.9776, 0.0238], ["Si", 0.3198, 0.4435, 0.288], ["N", 0.7259, 0.976, 0.4192], ["N", 0.3815, 0.9012, 0.395]]}, "run_times": ["r²SCAN and HSE06 on the channel's crystal in our DFT code (8 atoms): 8 s on 16 vCPUs (Intel Xeon).", "melt, quench and vibrations of the glass with PET-MAD, 6 runs (129 atoms): 2,822 to 3,154 s each on 4 vCPUs (AMD EPYC).", "r²SCAN relaxation of the glass in our DFT code, 5 runs (129 atoms): 83 to 142 s each on 16 vCPUs (AMD EPYC, Intel Xeon).", "levels of the glass in our DFT code, once with HSE06 and twice with dielectric-dependent PBE0, 5 runs (129 atoms): 141 to 441 s each on 16 vCPUs (AMD EPYC, Intel Xeon).", "r²SCAN relaxation of the glass in our DFT code, with no result: 363 s on 16 vCPUs (Intel Xeon).", "melt and quench of the insulator on the channel with PET-MAD, 10 runs (301 atoms): 1,222 to 1,950 s each on 16 vCPUs (AMD EPYC).", "r²SCAN relaxation of the stack in our DFT code, 10 runs (397 atoms): 173 to 459 s each on 16 vCPUs (Intel Xeon)."]}